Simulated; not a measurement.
{"material": "amorphous Nb₅₃Ta₄₇ oxide", "family": "optical oxide films and glasses", "design": {"base": "Nb", "second": "Ta", "second_percent": 47, "third": null, "third_percent": 0, "fourth": null, "fourth_percent": 0}, "nominal_atomic_percent": {"Nb": 15.14, "O": 71.43, "Ta": 13.43}, "method": "One cell of this glass, which learned potentials quenched from the melt and DFT then relaxed. One cell's values scatter about the glass's. Springs kept the hot anions from pairing. So fast a quench leaves more disorder than a real glass has, and the composition may really crystallise or unmix. VASP then calculated the cells in r²SCAN+rVV10 at one k-point, without spin. A cell counts as relaxed if no force is over 0.15 eV/Å. A learned potential proposes how the ions follow a strain or a field, and directions in which it slides are pinned. That can leave one cell's modulus a fifth too high. The moduli are Voigt's averages, an upper bound. Neighbours are counted within 1.32 times the cation's usual distance to its three nearest anions, and their means are over the cations. The mean bond length averages each kind of bond's median. The formation energy is from the elements' crystals and molecules, whose runs had their own cutoff and k-meshes, with no correction. The electrons' responses are plain r²SCAN's. The spectrum is of independent electrons on a finer mesh, with the empty bands raised by HSE06's shift. Tauc's line is fitted where α is 30,000 to 200,000 per cm, and no gap is given where it ends well below the cells' lowest transitions. The index is at 633 nm, from ε∞ in a finite field, with that spectrum's dispersion.", "check_against_measurements": {"summary": "Against measurements on dense films and bulk glasses of oxides and oxynitrides, this method's mean error, and its root-mean-square error in a change, were: density 1% low and 5% (45 cases); Young's modulus 18% low and 21% (29 cases); index 1% high and 3% (34 cases); dielectric constant κ 3% low and 37% (76 cases); Tauc gap 13% low and 23% (31 cases, and 1 with no value). Over amorphous materials of all sorts, they were 1% high and 2% for 50 bond lengths, and 1% high and 13% for 53 coordination numbers. No formation energy or thermal conductivity was compared.", "properties": {"density": {"bar": "met", "least_change_taken_as_resolved": "12%"}, "Young's modulus": {"bar": "missed, with an error in a change of 21% (23% among films), against a bar of 11% and 64% for predicting no change", "least_change_taken_as_resolved": "26%"}, "refractive index": {"bar": "missed, with an error in a change of 4.1% among films, against a bar of 3.5% and 19% for predicting no change", "least_change_taken_as_resolved": "7%"}, "dielectric constant κ": {"bar": "missed, with an error in a change of 37% (45% among films), against a bar of 15% and 90% for predicting no change", "least_change_taken_as_resolved": "57%"}, "Tauc gap": {"bar": "missed, with an error in a change of 23%, against a bar of 9% and 39% for predicting no change", "least_change_taken_as_resolved": "26%"}, "mean bond length": {"bar": "missed, with an error in a change of 2.7% among films, against a bar of 2% and 22% for predicting no change", "least_change_taken_as_resolved": "4%"}, "mean coordination number": {"bar": "missed, with an error in a change of 13% (15% among films), against a bar of 10% and 69% for predicting no change", "least_change_taken_as_resolved": "17%"}}}, "atoms_in_the_cell": {"Nb": 15, "O": 70, "Ta": 13}, "density_g_per_cm3": 5.9, "youngs_modulus_gpa": 83.124, "mean_coordination": 5.607, "mean_bond_length_angstrom": 1.958, "formation_energy_ev_per_atom": -2.928, "static_dielectric_constant": 24.162, "refractive_index": 2.17, "tauc_gap_ev": 4.325, "bulk_modulus_gpa": 53.843, "shear_modulus_gpa": 33.445, "electronic_dielectric_constant": 4.478, "hse06_gap_between_levels_at_gamma_ev": 4.291, "failures": [], "structure_from_the_learned_potential": {"cubic_cell_side_angstrom": 11.119, "positions_angstrom": {"Nb": [[5.317, 6.903, 0.011], [2.548, 7.681, 2.388], [10.895, 3.074, 2.137], [2.99, 1.337, 8.095], [3.069, 4.311, 1.182], [5.156, 3.316, 4.277], [8.85, 2.477, 6.321], [0.314, 9.509, 11.092], [7.496, 3.417, 1.541], [8.643, 10.58, 7.224], [4.488, 4.532, 9.316], [9.171, 6.418, 0.013], [2.904, 8.249, 9.4], [10.504, 1.882, 9.947], [7.19, 4.911, 6.466]], "O": [[6.949, 7.021, 10.429], [2.127, 4.754, 10.669], [9.05, 2.477, 1.853], [8.07, 10.019, 1.11], [3.581, 2.684, 0.497], [9.859, 6.249, 9.328], [7.996, 3.432, 7.852], [9.747, 1.349, 7.87], [10.67, 10.252, 7.299], [9.097, 9.038, 6.028], [6.901, 9.758, 6.743], [2.893, 7.302, 4.286], [1.513, 3.955, 2.163], [6.263, 0.062, 10.488], [0.215, 2.239, 0.484], [7.766, 8.018, 4.029], [10.13, 8.274, 10.894], [5.902, 7.661, 1.706], [4.448, 0.211, 1.547], [3.557, 9.195, 2.554], [1.654, 9.651, 9.732], [10.54, 3.658, 9.54], [8.636, 7.389, 1.618], [6.007, 5.099, 5.142], [0.913, 1.38, 8.88], [1.506, 7.001, 9.405], [8.392, 9.885, 9.028], [10.685, 5.461, 0.441], [3.515, 6.351, 1.46], [2.161, 0.002, 7.192], [10.255, 10.978, 10.506], [5.746, 4.549, 7.921], [0.881, 6.603, 2.795], [0.265, 11.082, 5.211], [10.648, 2.473, 5.852], [0.668, 9.187, 3.826], [8.578, 1.659, 10.388], [4.254, 8.477, 10.724], [1.528, 8.439, 6.399], [1.247, 4.748, 5.074], [4.2, 3.982, 2.849], [2.624, 0.463, 3.446], [3.908, 9.776, 5.072], [8.55, 0.71, 5.692], [3.563, 0.708, 9.787], [6.633, 2.767, 5.963], [7.71, 6.7, 6.875], [4.211, 6.397, 9.375], [0.967, 4.886, 7.854], [5.066, 1.425, 4.019], [3.195, 6.111, 6.66], [8.013, 4.893, 0.483], [10.533, 7.174, 5.166], [4.653, 1.424, 7.254], [6.872, 3.754, 3.205], [6.209, 9.98, 3.237], [3.849, 3.621, 5.576], [7.281, 0.842, 8.017], [6.246, 2.237, 0.943], [0.101, 1.72, 3.3], [1.514, 8.326, 0.937], [5.456, 2.684, 9.61], [3.692, 8.655, 7.815], [1.823, 2.385, 6.722], [5.039, 4.892, 0.069], [0.479, 10.643, 1.564], [8.739, 4.288, 5.561], [10.079, 4.557, 3.137], [3.183, 3.552, 8.38], [5.386, 7.705, 5.72]], "Ta": [[0.017, 5.761, 4.119], [6.245, 2.302, 7.89], [2.38, 4.459, 6.584], [4.497, 10.741, 3.48], [8.129, 10.932, 10.553], [0.917, 11.068, 3.319], [0.391, 1.041, 6.891], [4.831, 1.184, 0.066], [3.499, 8.065, 5.887], [0.447, 5.375, 9.598], [7.355, 8.641, 2.283], [7.192, 8.174, 5.822], [11.105, 9.032, 5.653]]}}, "structure_relaxed_by_dft": {"cubic_cell_side_angstrom": 11.105, "positions_angstrom": {"Nb": [[5.367, 6.85, 0.017], [2.554, 7.663, 2.362], [10.885, 3.072, 2.147], [2.968, 1.332, 8.092], [3.204, 4.242, 1.346], [5.24, 3.271, 4.365], [8.771, 2.521, 6.379], [0.3, 9.547, 11.059], [7.522, 3.363, 1.531], [8.562, 10.585, 7.185], [4.288, 4.481, 9.481], [9.047, 6.513, 0.008], [2.899, 8.21, 9.432], [10.465, 1.934, 9.892], [7.086, 4.945, 6.572]], "O": [[7.067, 7.018, 10.469], [2.68, 4.575, 10.523], [9.069, 2.406, 1.915], [8.047, 10.027, 1.118], [3.613, 2.526, 0.79], [9.663, 6.381, 9.111], [7.933, 3.472, 7.9], [9.721, 1.376, 7.89], [10.608, 10.26, 7.267], [9.05, 9.05, 5.955], [6.854, 9.751, 6.716], [2.824, 7.274, 4.275], [1.503, 4.048, 2.068], [6.259, 0.073, 10.407], [0.181, 2.322, 0.445], [7.798, 7.866, 4.0], [10.117, 8.306, 10.823], [5.933, 7.669, 1.706], [4.606, 0.048, 1.568], [3.648, 9.095, 2.603], [1.634, 9.606, 9.673], [10.484, 3.719, 9.435], [8.678, 7.397, 1.615], [5.993, 5.096, 5.155], [0.916, 1.469, 8.832], [1.581, 6.861, 9.46], [8.363, 9.913, 9.015], [10.717, 5.608, 0.176], [3.525, 6.332, 1.425], [2.125, 0.005, 7.183], [10.268, 11.022, 10.416], [5.645, 4.436, 7.895], [0.833, 6.659, 2.718], [0.242, 11.073, 5.182], [10.563, 2.485, 5.848], [0.68, 9.171, 3.825], [8.567, 1.717, 10.423], [4.249, 8.414, 10.757], [1.509, 8.424, 6.421], [1.299, 4.729, 4.948], [4.277, 4.057, 2.909], [2.65, 0.374, 3.32], [3.866, 9.738, 5.098], [8.507, 0.735, 5.7], [3.51, 0.694, 9.815], [6.596, 2.756, 5.974], [7.626, 6.741, 6.921], [4.393, 6.372, 9.375], [0.864, 4.935, 7.665], [5.056, 1.391, 4.042], [3.19, 6.071, 6.639], [8.14, 4.858, 0.523], [10.541, 7.15, 5.184], [4.644, 1.378, 7.252], [6.899, 3.701, 3.194], [6.262, 9.897, 3.409], [3.853, 3.582, 5.53], [7.275, 0.924, 8.004], [6.281, 2.177, 0.927], [0.244, 1.791, 3.331], [1.555, 8.438, 0.933], [5.31, 2.678, 9.666], [3.688, 8.58, 7.841], [1.806, 2.345, 6.592], [5.204, 4.876, 0.162], [0.304, 10.65, 1.584], [8.665, 4.312, 5.639], [10.065, 4.579, 3.085], [3.151, 3.482, 8.242], [5.351, 7.689, 5.66]], "Ta": [[0.038, 5.782, 4.073], [6.146, 2.354, 7.937], [2.339, 4.4, 6.54], [4.501, 10.677, 3.546], [8.117, 10.956, 10.544], [0.907, 11.048, 3.303], [0.355, 1.061, 6.863], [4.812, 1.114, 0.108], [3.451, 7.976, 5.907], [0.159, 5.52, 9.353], [7.341, 8.666, 2.336], [7.16, 8.159, 5.772], [11.071, 9.028, 5.65]]}}, "run_times": ["melt and quench on the learned potential PET-MAD-S 1.6 (with VASP's single points, to correct its pressure), 5 runs (98 atoms): 7,313 to 8,286 s each on 4 vCPUs (AMD EPYC).", "r²SCAN+rVV10 relaxation in VASP, 6 runs (98 atoms): 342 to 1,581 s each on 16 vCPUs (AMD EPYC).", "r²SCAN response to a field in VASP, 4 runs (98 atoms): 1,328 to 3,802 s each on 16 vCPUs (AMD EPYC, Intel Xeon).", "r²SCAN response to a field in VASP (again, by damped steps, as the Born charges had missed their sum rule), 2 runs (98 atoms): 6,136 to 6,689 s each on 16 vCPUs (AMD EPYC).", "r²SCAN+rVV10 force constants in VASP, 4 runs (98 atoms): 572 to 1,196 s each on 16 vCPUs (AMD EPYC, Intel Xeon).", "r²SCAN+rVV10 elastic constants in VASP, 6 runs (98 atoms): 1,149 to 1,947 s each on 16 vCPUs (AMD EPYC, Intel Xeon).", "HSE06 levels in VASP, 4 runs (98 atoms): 222 to 351 s each on 16 vCPUs (AMD EPYC, Intel Xeon).", "r²SCAN optical spectrum in VASP, 4 runs (98 atoms): 706 to 1,105 s each on 16 vCPUs (AMD EPYC, Intel Xeon).", "melt and quench on the learned potential PET-MAD-S 1.6 (98 atoms): 7,165 s on 4 vCPUs (AMD EPYC)."]}